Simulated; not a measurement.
{"formula": "RbMgNpBr6", "space_group": "P-31c", "property": "magnetic ground state among collinear orders", "method": {"name": "r²SCAN+U (U = 1 eV on Np)", "program": "dft", "known_error": "Our tests don't give its error for the magnetic order of a compound of Np or Pu, and it can choose the wrong order, or give one to a crystal that really has none."}, "notes": ["The moments are spins alone, and a site's is that within a sphere whose radius is about 0.4 of its atom's shortest bond.", "The values with spin–orbit coupling rest on a further run, with no atom moved and the spins started along c. All the others leave it out. A small change in an actinide's spin doesn't show that the coupling matters little.", "The moments on neptunium are the spins alone, without the orbital moment, which opposes the spin and is usually as large or larger. The real moments on neptunium, and their order, may be quite different, or they may vanish.", "With spin–orbit coupling a gap in r²SCAN+U is usually too narrow, so it needn't be nearer the real one than the gap without."], "caution": "Some of these results are doubtful; see the notes after them.", "structure": {"cell": {"a": 7.288, "c": 14.958}, "sites": [["Rb", "2b", 0, 0, 0], ["Mg", "2c", "1/3", "2/3", 0.25], ["Np", "2d", "2/3", "1/3", 0.25], ["Br", "12i", 0.0225, 0.3809, 0.1438]], "relaxed_in": "r²SCAN+U (U = 1 eV on Np)", "starting_structure": "a calculated one from the Alexandria database"}, "values": {"magnetic_order": "ferromagnetic", "kind_of_order_is_decided_in_this_method": false, "net_moment_μB_per_formula_unit": 4.0, "magnetisation_T": 0.14, "site_moments_μB": {"Np": 3.78}, "with_spin_orbit": {"sizes_of_spin_moments_μB": {"Np": 3.66}, "net_spin_moment_μB_per_formula_unit": 3.89}, "without_it_on_the_same_k_points": {"sizes_of_spin_moments_μB": {"Np": 3.78}, "net_spin_moment_μB_per_formula_unit": 4.0}, "list_of_orders": [{"order": "parallel spins", "energy_meV_per_magnetic_atom": 0}, {"order": "spins opposed in none of the Np–Np pairs at 7.26 Å and all at 8.57 Å", "energy_meV_per_magnetic_atom": 0.0}, {"order": "spins opposed in none of the Np–Np pairs at 7.26 Å and half at 8.57 Å", "energy_meV_per_magnetic_atom": 0.0}, {"order": "spins opposed in half of the Np–Np pairs at 7.26 Å and none at 8.57 Å", "energy_meV_per_magnetic_atom": 0.1}, {"order": "spins opposed in all of the Np–Np pairs at 7.26 Å and none at 8.57 Å", "energy_meV_per_magnetic_atom": 0.1}]}, "ground_state": {"method": "r²SCAN+U", "program": "dft", "energy_above_hull_meV_per_atom": 33}, "notes_on_the_results": {"notes": ["By their coarse meshes of k-points, the list's energies can be several meV off.", "The magnetic order is undecided, since the lowest states are too close to rank with confidence. One of them has opposed spins and no net moment, and the values are for another. The spins lie 7.3 Å or more apart and hardly couple, so they would be paramagnetic at all but the lowest temperatures.", "This is the lowest state found from nine collinear starts. The list's distances and energies, per Np, are from rougher runs with fewer k-points, on the structure relaxed from parallel spins. With the full k-points, and relaxed only where that promised a gain, the best other state lies within 0.1 meV per Np of it. The list leaves out further states, from +0.1 up.", "An order of the f orbitals strains the crystal by up to 0.9% and shifts atoms by up to 0.05 Å, which is averaged out in the structure that is given.", "The electrons with a U may settle in several states, and this is the lowest that a search found in this cell. The orbitals with a U have less symmetry than the starting structure, and the atoms were free to follow. A run that starts from free atoms' orbitals, with high parallel spins, ends instead in another insulating state. That lies 6 meV per atom above the lowest state that a search of the orbitals finds, with both on a starting guess that a learned potential had relaxed and DFT hadn't."]}}